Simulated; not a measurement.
{"formula": "K2CO3", "space_group": "C2/c", "property": "infrared spectrum", "method": {"name": "r²SCAN, from the harmonic vibrations at Γ and the Born charges", "program": "dft", "known_error": "In our tests of r²SCAN on 200 measured infrared and Raman lines of 41 crystals, half of the frequencies were within 1.6% and nine in ten within 7%, soft ones worst, but no intensity was compared with a measurement."}, "notes": ["By symmetry, the optical modes are 6Ag + 9Bg, seen in Raman spectra alone; and 8Au + 10Bu, seen in infrared spectra alone.", "Only a few kinds of bond are examined in naming a mode's motion, so it may also stretch others.", "The lines are at their harmonic, transverse frequencies. Stability away from Γ wasn't calculated. Intensities are areas, averaged over directions and for a mole of the formula as it's written. A relative one has the largest as 100, and is null where symmetry forbids the line. Brackets give the direction of the field that is absorbed. Only the main shares of the kinetic energy are given.", "The remaining notes are on the crystal's structure and ground state.", "The gap in r²SCAN is typically 20 to 30% too narrow, by our tests."], "caution": "Some of these results are doubtful; see the notes after them.", "structure": {"cell": {"a": 5.592, "b": 10.033, "c": 6.752, "beta": 100.83}, "sites": [["K", "4a", 0, 0, 0], ["K", "4e", 0, 0.3344, 0.25], ["C", "4e", 0, 0.6681, 0.25], ["O", "4e", 0, 0.7969, 0.25], ["O", "8f", 0.1719, 0.3959, 0.6872]], "relaxed_in": "r²SCAN", "starting_structure": "a calculated one from the Materials Project"}, "values": {"infrared_active_lines": 18, "strongest_line_cm-1": 1406, "its_intensity_km_per_mol": 1296, "total_intensity_km_per_mol": 3132, "highest_polar_longitudinal_frequency_cm-1": 1513, "lines": [{"frequency_cm-1": 61, "symmetry": "Bu (⊥ b)", "relative_intensity": 1, "raman_active": false, "kinetic_energy": "K 50%, O 49%"}, {"frequency_cm-1": 82, "symmetry": "Bg", "relative_intensity": null, "raman_active": true, "kinetic_energy": "K 85%"}, {"frequency_cm-1": 95, "symmetry": "Bu (⊥ b)", "relative_intensity": 2, "raman_active": false, "kinetic_energy": "K 77%, O 22%"}, {"frequency_cm-1": 104, "symmetry": "Ag", "relative_intensity": null, "raman_active": true, "kinetic_energy": "K 74%, O 20%"}, {"frequency_cm-1": 104, "symmetry": "Au (∥ b)", "relative_intensity": 0, "raman_active": false, "kinetic_energy": "K 72%, O 28%"}, {"frequency_cm-1": 105, "symmetry": "Bg", "relative_intensity": null, "raman_active": true, "kinetic_energy": "K 50%, O 42%"}, {"frequency_cm-1": 112, "symmetry": "Bu (⊥ b)", "relative_intensity": 0, "raman_active": false, "kinetic_energy": "O 91%", "motion": "turns CO₃ groups"}, {"frequency_cm-1": 119, "symmetry": "Bg", "relative_intensity": null, "raman_active": true, "kinetic_energy": "O 89%", "motion": "turns CO₃ groups"}, {"frequency_cm-1": 133, "symmetry": "Au (∥ b)", "relative_intensity": 4, "raman_active": false, "kinetic_energy": "K 71%, O 25%"}, {"frequency_cm-1": 147, "symmetry": "Bg", "relative_intensity": null, "raman_active": true, "kinetic_energy": "O 92%", "motion": "turns CO₃ groups"}, {"frequency_cm-1": 150, "symmetry": "Ag", "relative_intensity": null, "raman_active": true, "kinetic_energy": "O 62%, K 25%", "motion": "shifts CO₃ groups"}, {"frequency_cm-1": 160, "symmetry": "Bu (⊥ b)", "relative_intensity": 0, "raman_active": false, "kinetic_energy": "K 80%, O 19%"}, {"frequency_cm-1": 168, "symmetry": "Bu (⊥ b)", "relative_intensity": 5, "raman_active": false, "kinetic_energy": "K 52%, O 43%"}, {"frequency_cm-1": 171, "symmetry": "Ag", "relative_intensity": null, "raman_active": true, "kinetic_energy": "O 99%", "motion": "turns CO₃ groups"}, {"frequency_cm-1": 172, "symmetry": "Au (∥ b)", "relative_intensity": 0, "raman_active": false, "kinetic_energy": "O 55%, K 45%"}, {"frequency_cm-1": 174, "symmetry": "Bg", "relative_intensity": null, "raman_active": true, "kinetic_energy": "O 47%, K 44%"}, {"frequency_cm-1": 177, "symmetry": "Bu (⊥ b)", "relative_intensity": 5, "raman_active": false, "kinetic_energy": "K 74%, O 23%"}, {"frequency_cm-1": 188, "symmetry": "Bg", "relative_intensity": null, "raman_active": true, "kinetic_energy": "O 76%, C 19%", "motion": "shifts CO₃ groups"}, {"frequency_cm-1": 189, "symmetry": "Au (∥ b)", "relative_intensity": 8, "raman_active": false, "kinetic_energy": "K 62%, O 33%"}, {"frequency_cm-1": 190, "symmetry": "Bu (⊥ b)", "relative_intensity": 12, "raman_active": false, "kinetic_energy": "K 46%, O 45%"}, {"frequency_cm-1": 203, "symmetry": "Au (∥ b)", "relative_intensity": 2, "raman_active": false, "kinetic_energy": "K 94%"}, {"frequency_cm-1": 683, "symmetry": "Au (∥ b)", "relative_intensity": 0, "raman_active": false, "kinetic_energy": "O 92%", "motion": "bends CO₃ groups"}, {"frequency_cm-1": 685, "symmetry": "Ag", "relative_intensity": null, "raman_active": true, "kinetic_energy": "O 92%", "motion": "bends CO₃ groups"}, {"frequency_cm-1": 689, "symmetry": "Bu (⊥ b)", "relative_intensity": 0, "raman_active": false, "kinetic_energy": "O 92%", "motion": "bends CO₃ groups"}, {"frequency_cm-1": 690, "symmetry": "Bg", "relative_intensity": null, "raman_active": true, "kinetic_energy": "O 92%", "motion": "bends CO₃ groups"}, {"frequency_cm-1": 866, "symmetry": "Bu (⊥ b)", "relative_intensity": 3, "raman_active": false, "kinetic_energy": "C 81%, O 19%", "motion": "bends CO₃ groups"}, {"frequency_cm-1": 870, "symmetry": "Bg", "relative_intensity": null, "raman_active": true, "kinetic_energy": "C 79%, O 21%", "motion": "bends CO₃ groups"}, {"frequency_cm-1": 1073, "symmetry": "Au (∥ b)", "relative_intensity": 0, "raman_active": false, "kinetic_energy": "O 100%", "motion": "stretches C–O symmetrically"}, {"frequency_cm-1": 1074, "symmetry": "Ag", "relative_intensity": null, "raman_active": true, "kinetic_energy": "O 100%", "motion": "stretches C–O symmetrically"}, {"frequency_cm-1": 1406, "symmetry": "Bu (⊥ b)", "relative_intensity": 100, "raman_active": false, "kinetic_energy": "C 73%, O 27%", "motion": "stretches C–O antisymmetrically"}, {"frequency_cm-1": 1412, "symmetry": "Au (∥ b)", "relative_intensity": 99, "raman_active": false, "kinetic_energy": "C 73%, O 27%", "motion": "stretches C–O antisymmetrically"}, {"frequency_cm-1": 1414, "symmetry": "Ag", "relative_intensity": null, "raman_active": true, "kinetic_energy": "C 73%, O 27%", "motion": "stretches C–O antisymmetrically"}, {"frequency_cm-1": 1422, "symmetry": "Bg", "relative_intensity": null, "raman_active": true, "kinetic_energy": "C 73%, O 27%", "motion": "stretches C–O antisymmetrically"}]}, "ground_state": {"method": "r²SCAN", "program": "dft", "energy_above_hull_meV_per_atom": 0, "magnetic_order": "none"}, "notes_on_the_results": {"notes": ["The second strongest line, at 1412 cm⁻¹, is 99% as strong as the strongest, so a small error could make them change places.", "The Born charges, as means over directions and each element's atoms, are 1.19 for K, 2.03 for C and −1.47 for O. A line's dipole needn't follow from the mean Born charges, since their principal values run from 0.12 to 3.00 for C and from −2.47 to −0.79 for O."]}, "run_times": {"this_property": ["r²SCAN DFPT Γ-point phonons, permittivity and Born charges with their ground state (12 atoms, 48 k-points, further k-points of its own for the field's response): 20 s on 16 vCPUs (AMD EPYC)."]}}